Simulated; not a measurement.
{"formula": "Sr3Ti2O7", "space_group": "I4/mmm", "property": "Seebeck coefficient against doping and temperature", "of": {"carriers": "holes"}, "method": {"name": "Boltzmann equation at a constant relaxation time, on HSE06's bands with spin–orbit coupling, as our own script fitted them to its levels and r²SCAN's", "program": "The DFT code and BoltzTraP2 26.3.1", "known_error": "In our only tests with gaps over 1 eV in r²SCAN, on three oxides and TiCoSb, whose gaps reach 2.2 eV, it fell short of all 14 measured coefficients, typically by a third. Our checks add no k-points between the lines that a note describes, so a value can occasionally be off by several times what they show, above all where many bands cross near an edge, as in a supercell."}, "notes": ["Each mass is that of one parabolic band with as many holes and the same conductivity or Seebeck coefficient.", "The values without an axis are for grains of all orientations side by side.", "While one sign of carrier conducts, the coefficient depends on how the relaxation time changes with energy, and not on its length. The second set of values has scattering in proportion to the density of states, which in doped crystals missed measurements by more, nearly always falling short, and sometimes had the wrong sign.", "Doping only moves the Fermi level in the static crystal's bands, which is crude at 10²¹ per cm³. Phonon drag and polarons are left out, and whether the crystal can be so doped or so heated isn't calculated.", "The remaining notes are on the crystal's structure and ground state.", "The gap in r²SCAN is typically 20 to 30% too narrow, by our tests."], "caution": "Some of these results are doubtful; see the notes after them.", "structure": {"cell": {"a": 3.903, "c": 20.343}, "sites": [["Sr", "2a", 0, 0, 0], ["Sr", "4e", 0, 0, 0.1843], ["Ti", "4e", 0, 0, 0.4024], ["O", "2b", 0, 0, 0.5], ["O", "4e", 0, 0, 0.3065], ["O", "8g", 0, 0.5, 0.0961]], "relaxed_in": "r²SCAN", "starting_structure": "a measured one from the Crystallography Open Database"}, "values": {"net_doping_per_cm3": [1e+18, 1e+19, 1e+20, 1e+21], "seebeck_coefficient_microvolt_per_K": {"300 K": [642, 445, 254, 119], "600 K": [784, 585, 390, 214], "900 K": [850, 651, 454, 264]}, "seebeck_coefficient_with_scattering_by_density_of_states_microvolt_per_K": {"300 K": [571, 374, 181, null], "600 K": [696, 498, 302, null], "900 K": [775, 577, 380, 200]}, "seebeck_coefficient_by_axis_microvolt_per_K": {"a": {"300 K": [665, 468, 280, 156], "600 K": [818, 619, 423, 241], "900 K": [873, 674, 476, 282]}, "c": {"300 K": [null, null, null, null], "600 K": [721, 522, 326, 144], "900 K": [784, 585, 388, 200]}}, "conductivity_over_relaxation_time_1e18_per_ohm_m_s": {"300 K": [null, null, null, 8.4], "600 K": [0.0084, 0.084, 0.83, 7.3], "900 K": [0.0073, 0.073, 0.73, 7.0]}, "conductivity_over_relaxation_time_by_axis_1e18_per_ohm_m_s": {"a": {"300 K": [0.01, 0.1, 0.98, 7.7], "600 K": [0.0082, 0.082, 0.82, 7.8], "900 K": [0.0081, 0.081, 0.81, 8.1]}, "c": {"300 K": [null, null, null, 9.8], "600 K": [0.0089, 0.089, 0.86, 6.3], "900 K": [0.0056, 0.056, 0.55, 4.7]}}, "fermi_level_below_the_valence_band_top_eV": {"300 K": [-0.13, -0.07, -0.01, 0.07], "600 K": [-0.34, -0.22, -0.1, 0.03], "900 K": [-0.57, -0.39, -0.21, -0.02]}, "conductivity_mass_in_electron_masses": {"300 K": [null, null, null, 3.4], "600 K": [3.3, 3.3, 3.4, 3.9], "900 K": [3.9, 3.9, 3.9, 4.0]}, "seebeck_mass_in_electron_masses": {"300 K": [3.2, 3.2, 3.3, 4.5], "600 K": [4.7, 4.7, 4.8, 5.4], "900 K": [5.3, 5.3, 5.3, 5.5]}, "highest_power_factor_over_relaxation_time_1e10_W_per_m_K2_s": {"300 K": null, "600 K": 33, "900 K": 48}, "doping_at_that_power_factor_per_cm3": {"300 K": null, "600 K": 1e+21, "900 K": 1e+21}, "seebeck_coefficient_at_that_power_factor_microvolt_per_K": {"300 K": null, "600 K": 214, "900 K": 264}, "gap_of_these_bands_eV": 3.44}, "ground_state": {"method": "r²SCAN", "program": "dft", "energy_above_hull_meV_per_atom": 0, "magnetic_order": "none"}, "notes_on_the_results": {"notes": ["The bands are r²SCAN's, corrected by a fit to HSE06's own levels at 46 k-points. Near the edges the fit misses a point that is left out of it by about 1 meV, on average.", "The bands have a gap of 3.44 eV, against a gap of 2.34 eV in r²SCAN with spin–orbit coupling.", "Within 0.3 eV of their top, the valence bands have maxima at the zone-boundary point k = (0.5, 0.5, 0) (2 valleys), at the zone-boundary point k = (0.5, 0.5, 0.5) (2 valleys, 0.16 eV lower), at the zone-boundary point k = (0.5, 0.5, 0.5) (2 valleys, 0.20 eV lower), at Γ (one valley, 0.27 eV lower) and further off at other points. Here k is in the reciprocal axes of the conventional cell. Valleys with a barrier of under 15 meV between them count as one. Where two bands cross, the interpolation can make the crossing look like a valley.", "The sums count the calculated bands' states within 1.2 eV of the band edges, with BoltzTraP2's limit on the Fermi function's argument (fd._FD_XMAX) set to 60. For the second set, our script finds the mean squared velocity at each energy in bins of 0.005 meV, on up to eight randomly shifted k-meshes.", "BoltzTraP2 interpolated the bands from 549 k-points that symmetry leaves distinct, and misses further points near the edges by about 1 meV. The crystal's lattice planes lie up to 10.2 Å apart, so each k-point near a band edge was put on a line of 16 across the zone, at right angles to those planes. As a check, the sums were repeated with lines of half as many, and with a Fourier series that is smoother from one line to the next, each time with other random shifts. That changes the given tables of Seebeck coefficients and conductivities by 5% or less, with a coefficient's size taken as at least 86 μV/K and at most 500. Any that it changes by over 5%, or doesn't give, is null, as is an axis's coefficient wherever its conductivity is. So is any mass or power factor that rests on one, or itself changes by over 10%, or whose best doping isn't settled.", "The highest power factor is sought among the dopings of 10¹⁷ to 10²¹ per cm³ that give the coefficient the carriers' own sign, and leave the Fermi level within 0.5 eV of the gap. At 600 and 900 K it is still rising at one of those limits."]}, "run_times": {"this_property": ["r²SCAN+SOC single point with band energies, 7 runs (12 atoms, 64 k-points): from 19 s (bands at 18 k-points) to 5.6 min (bands at 128 k-points) on 16 vCPUs, summing to 18 min.", "r²SCAN+SOC single point with band energies (12 atoms, 64 k-points, bands at 6 k-points): 61 s on 4 vCPUs (Intel Xeon).", "Gaussian-process model of a hybrid's correction to the bands, 3 runs: 2 s each on 4 vCPUs (AMD EPYC), summing to 6 s.", "HSE06+SOC single point with band energies, 2 runs (12 atoms, 25 k-points, light settings): 5.2 min (bands at 22 k-points) and 7.2 min (bands at 18 k-points) on 16 vCPUs (AMD EPYC).", "BoltzTraP2, band interpolation and Boltzmann transport, 3 runs (12 atoms, 11 bands): from 21 s (303 irreducible k-points) to 23 s (549 irreducible k-points) on 4 vCPUs (AMD EPYC), summing to 65 s.", "BoltzTraP2, band interpolation and search for valleys (12 atoms, 11 bands, 169 irreducible k-points): 4 s on 4 vCPUs (AMD EPYC).", "Together these used 8.2 vCPU-hours."]}}